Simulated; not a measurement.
{"formula": "Ag2MnF8", "space_group": "C2/m", "property": "electric field gradients and quadrupole couplings", "method": {"name": "r²SCAN+U (U = 1.7 eV on Mn)", "program": "dft", "known_error": "In our tests on 74 crystals, none a known magnet or with a U, 83 quadrupole couplings lay typically 10% from the measured ones, but small ones can be far off, and in four salts with nearly degenerate d orbitals Fe's Mössbauer splittings were mostly 1.6 to 3 times too large."}, "notes": ["The gradients are for atoms at rest. Vzz is the tensor's principal value of largest size. A coupling is the size of eQVzz/h, for the isotope's tabulated quadrupole moment Q (Stone, IAEA, INDC(NDS)-0833, 2021). A site's number counts its element's sites in the structure's order.", "The gradients are those of the magnetic state, whose order, uneven filling of the orbitals or slight distortion can give a site a gradient or an asymmetry that the structure's symmetry forbids. Where it makes a site's atoms differ, the largest is given. An NQR line leaves out the hyperfine field of that order, which would split it.", "The remaining notes are on the crystal's structure and ground state.", "r²SCAN+U can choose the wrong magnetic order, or give one to a crystal that really has none."], "caution": "Some of these results are doubtful; see the notes after them.", "values": {"sites": {"Ag": {"Vzz_1e21_V_per_m2": 19.8, "asymmetry": 0.14}, "Mn": {"Vzz_1e21_V_per_m2": 2.88, "asymmetry": 0.17, "Vzz_axis": "towards a neighbouring F", "isotope": "55Mn", "quadrupole_coupling_size_MHz": 23.0, "highest_NQR_line_MHz": 6.85}, "F1": {"Vzz_1e21_V_per_m2": 14.5, "asymmetry": 0.63}, "F2": {"Vzz_1e21_V_per_m2": 13.2, "asymmetry": 0.97}, "F3": {"Vzz_1e21_V_per_m2": 15.9, "asymmetry": 0.14}}}, "structure": {"cell": {"a": 8.875, "b": 7.045, "c": 4.638, "beta": 94.54}, "sites": [["Ag", "4i", 0.359, 0, 0.7399], ["Mn", "2a", 0, 0, 0], ["F", "4i", 0.1242, 0, 0.7036], ["F", "4i", 0.412, 0, 0.2536], ["F", "8j", 0.1194, 0.1798, 0.1784]], "relaxed_in": "r²SCAN+U (U = 1.7 eV on Mn)", "starting_structure": "a calculated one from the Alexandria database"}, "ground_state": {"method": "r²SCAN+U", "program": "dft", "energy_above_hull_meV_per_atom": 39, "magnetic_order": "antiferromagnetic"}, "notes_on_the_results": {"notes": ["By Löwdin's projections, Mn's d orbitals hold 4.75 electrons, and dxy + dx²−y² − (dxz + dyz)/2 − dz² is +0.05, with z along the axis of Vzz. These counts move charge from anions to cations, so they compare only between sites with like neighbours, and to about 0.03 electron. A positive imbalance makes Vzz more positive, but uneven p orbitals, which aren't counted, often outweigh it.", "Where the asymmetry is near 1, Vzz's sign and axis say little.", "The remaining notes are on the crystal's structure and ground state.", "The crystal has moments on Ag, which has no U, and in our tests on such compounds the gap in r²SCAN+U was typically a third of HSE06's."]}, "run_times": {"this_property": ["r²SCAN+U single point with electric field gradients (22 atoms, 144 k-points, spin-polarised): 20 s on 16 vCPUs (AMD EPYC).", "r²SCAN+U single point (22 atoms, 144 k-points, spin-polarised): 29 s on 16 vCPUs (AMD EPYC).", "Together these used 13 vCPU-minutes."]}}